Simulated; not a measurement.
{"formula": "CsPbAsO4", "space_group": "P2_1/m", "property": "point defect", "of": {"defect": "Tl on Pb's site"}, "method": {"name": "r²SCAN supercell at one k-point, searched from several starting structures in PBEsol, relaxed in VASP, given its energies by single points in our DFT code, corrected for its size, and set against HSE06's band edges", "program": "VASP 6.6.1 for the supercells' structures, with our DFT code for their energies, our DFT code for the band edges and the permittivity, and pydefect 0.10.1 for the correction", "known_error": "Twenty-four acceptors' levels were 0.26 eV from measured ones on average, and mostly too deep; formation energies were 0.5 eV off for Schottky and Frenkel pairs, nearly all in halides, and a like calculation of neutral oxygen vacancies was 0.8 eV off. All those tests but the oxygen vacancies' had VASP's energies for the supercells, and not our DFT code's. The cells weren't relaxed again in our DFT code, which would usually change the energies only slightly. A capture's relaxation and emission peak are more sensitive to that."}, "notes": ["Charges from +1 to −1 were calculated, in a supercell of 56 atoms whose images lie 10.3 Å apart. There, at one mean-value k-point, away from Γ, VASP relaxed ten defect structures with PBEsol, and then, with r²SCAN, the best at each charge that the defect held. A relaxation stops, often at its first step in the second functional, once it is predicted to gain under 4 meV more in the first or 8 meV in the second, and that gain is counted. One that runs out of steps may have up to 50 meV left. The size correction (after Kumagai and Oba) uses a static permittivity of 6.4 to 10.9 by axis.", "Only the nearest neighbours are listed, so longer bonds may be left out. In such a compound of Pb, HSE06's gap may be too wide as well as too narrow, and the levels' depths err with it. The edges' error also passes into the formation energies of charged states, and of those with a shallow or localised carrier.", "The remaining notes are on the crystal's structure and ground state.", "The gap in r²SCAN is typically 20 to 30% too narrow, by our tests.", "With spin–orbit coupling a gap in r²SCAN is usually too narrow, so it needn't be nearer the real one than the gap without."], "caution": "Some of these results are doubtful; see the notes after them.", "structure": {"cell": {"a": 6.554, "b": 6.004, "c": 8.106, "beta": 111.72}, "sites": [["Cs", "2e", 0.1963, 0.25, 0.4604], ["Pb", "2e", 0.2837, 0.25, 0.9967], ["As", "2e", 0.7668, 0.25, 0.8188], ["O", "2e", 0.9143, 0.25, 0.6882], ["O", "2e", 0.9483, 0.25, 0.0346], ["O", "4f", 0.3977, 0.5214, 0.2165]], "relaxed_in": "r²SCAN", "starting_structure": "a calculated one from the Alexandria database"}, "values": {"host_band_gap_eV": 4.73, "stable_charges": [1, -1], "transition_levels": [{"charges": "+1/-1", "above_valence_band_eV": 1.71, "below_conduction_band_eV": 3.02}], "formation_energy_with_fermi_level_at_valence_band_top_eV": {"+1": -0.91, "0": 1.02, "-1": 2.5}, "formation_energy_with_fermi_level_in_mid_gap_eV": 0.14, "growth_for_these_energies": {"favours_the_defect": "most", "chemical_potentials_from_elements_at_0_K_eV": {"Tl": -0.95, "Pb": -1.87}, "in_equilibrium_with": ["O₂ gas at 1000 K and 1 bar", "solid Pb₃(AsO₄)₂ from the Materials Project", "solid Cs₅As₃O₁₀ (structure by analogy)", "solid Tl₃AsO₄ from the Materials Project"]}, "capture_of_a_carrier": {"charge_before": 0, "captures": "electron", "zero_phonon_line_eV": 3.25, "relaxation_energy_eV": 1.44, "mean_phonon_energy_meV": 43, "huang_rhys_factor": null, "classical_barrier_to_nonradiative_capture_eV": 0.57, "emission_peak_if_radiative_eV": 1.81, "emission_width_at_300_K_eV": 0.71}}, "ground_state": {"method": "r²SCAN", "program": "our DFT code", "energy_above_hull_meV_per_atom": 18, "magnetic_order": "none"}, "notes_on_the_results": {"notes": ["Aligned by the mean electrostatic potential, HSE06's valence-band top lies 0.54 eV below r²SCAN's, and its conduction-band bottom 0.23 eV above r²SCAN's, whose gap is 3.97 eV with the supercell's settings. These values leave out spin–orbit coupling, which narrows the ground state's gap by 0.23 eV. Unless it is said below, a deep level stays put while those edges move, so its depth changes by that edge's shift.", "The formation energies and levels are from single points in our DFT code with r²SCAN, at the same k-point, on the structures that VASP relaxed: the perfect cell's and the defect's at charges of +1, 0 and −1. The elements' energies are our DFT code's too, as the chemical potentials are. The structures, the spins, the orbitals that decide which states count and the relaxation that follows a capture are VASP's. So are r²SCAN's own gap and band edges above, and the energy by which the perfect crystal traps a carrier, which therefore compares only roughly with the energies here.", "The level (+1/−1) takes more than one electron at once (negative U), and there the charge 0 lies 0.23 eV higher.", "At a charge of −1, it has 4 O at 2.54 to 2.95 Å, where Pb had 4 O at 2.32 to 2.76 Å. At a charge of +1, it has 6 O at 2.23 to 2.44 Å, where Pb had 4 O at 2.32 to 2.76 Å, and 3 O atoms have moved 1.0 Å towards the defect's site.", "At a charge of 0 the defect can capture an electron from the conduction-band bottom, which frees 3.25 eV. The atoms then move, by 10.9 amu^½ Å in mass-weighted distance, and give 1.44 eV to phonons, so the emission peaks at 1.81 eV. Of that relaxation, 0.38 eV is the correction for the cell's size, mostly for the ions' polarisation beyond it. The motion and its forces are only those within the cell. By the forces that set off that motion, the phonons' mean energy is 43 meV, and so the Huang–Rhys factor is 34. That makes the band 0.59 eV wide at half its height in the cold, and 0.71 eV at 300 K. The two states' parabolas cross 0.57 eV up, which is the classical barrier to capture without light. Any error in HSE06's gap passes into these energies. This capture is at the level (0/−1), 1.48 eV above the valence-band top and 3.25 eV below the conduction-band bottom. That isn't among the levels above, since the state at a charge of 0 misses being stable by 0.23 eV where it comes nearest. In that state, with one unpaired electron and 54% of the atoms' spin on one Tl and one O, it has 4 O at 2.37 to 2.62 Å, where Pb had 4 O at 2.32 to 2.76 Å. Stiff modes rule the phonons' mean energy, and far softer ones the atoms' motion, so that Huang–Rhys factor can't be trusted. The electron is taken from its band's edge, though by this method it first traps itself in this crystal, by 0.65 eV, which would lower the zero-phonon line by as much. In our tests in GaN, this method's emission peaks were 0.15 to 0.9 eV too low.", "At a charge of +1 at least one starting structure didn't settle, or rearranged the whole cell, and is left out. Spin–orbit coupling is left out, and could move a level in the 6p shell of Tl by half an eV or more, though hardly one in its 6s shell.", "O₂ is taken as no richer than at 1000 K and 1 bar, and all else is at 0 K. With the Fermi level less than 0.91 eV above the valence-band top, or less than 2.23 eV below the conduction-band bottom, its energy is below zero, so it would form until it had pushed the Fermi level back.", "The remaining notes are on the crystal's structure and ground state.", "The crystal lies 18 meV per atom above another structure of this formula, one built by analogy with a form of CsPbPO₄, in space group Pnma."]}, "run_times": {"this_property": ["Our DFT code, r²SCAN single point (14 atoms, 36 k-points): 9 s on 4 vCPUs (Intel Xeon).", "Our DFT code, HSE06 single point with band energies (14 atoms, 3×3×3 k-mesh, bands at 4 k-points): 77 s on 16 vCPUs (Intel Xeon).", "Our DFT code, r²SCAN single point with band energies (14 atoms, 80 k-points, bands at 4 k-points): 16 s on 4 vCPUs (Intel Xeon).", "Our DFT code, r²SCAN DFPT Γ-point phonons, permittivity and Born charges with their ground state (14 atoms, 36 k-points, further k-points of its own for the field's response): 56 s on 16 vCPUs (Intel Xeon).", "pydefect, finite-size charge corrections, 11 runs: 2 to 3 s each on 4 vCPUs, summing to 24 s.", "Our DFT code, r²SCAN single point, 4 runs (56 atoms, 1 k-point): from 39 s (charged cell) to 1.7 min (spin-polarised) on 4 vCPUs (Intel Xeon), summing to 3.7 min.", "Its runs, timed or not, include those on the perfect crystal, and any on an element, but not those behind its hull of competing phases."]}}